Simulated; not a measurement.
{"formula": "Au2S", "space_group": "P4/nmm", "property": "Mössbauer parameters", "of": {"nucleus": "197Au"}, "method": {"name": "r²SCAN+rVV10", "program": "dft", "known_error": "Those of linear gold(I) were 11 to 38% too small, and those of square-planar gold(III) up to 1.9 mm/s off, most of all where the measured one is near zero."}, "notes": ["Spin–orbit coupling is left out, which can move the gradients at and beside Au. In our tests it moved some heavy elements' by next to nothing, and Bi's in Bi₂Se₃ by over half."], "caution": "The crystal's structure or ground state is in some doubt; see the notes after the results.", "values": {"sites": {"Au": {"isomer_shift_mm_per_s": null, "quadrupole_splitting_mm_per_s": -3.49, "Vzz_1e21_V_per_m2": -30.4, "asymmetry": 0.71, "Vzz_axis": "towards a neighbouring S"}}}, "structure": {"origin_choice": 2, "cell": {"a": 5.739, "c": 4.095}, "sites": [["Au", "4d", 0, 0, 0], ["S", "2c", 0.25, 0.25, 0.3104]], "relaxed_in": "r²SCAN+rVV10", "starting_structure": "a guess, made by putting other elements into another crystal's structure, and relaxing or resizing it with learned potentials"}, "ground_state": {"method": "r²SCAN+rVV10", "program": "dft", "energy_above_hull_meV_per_atom": 124, "magnetic_order": "none"}, "notes_on_the_results": {"notes": ["The parameters are for atoms at rest. Velocities are for the γ ray of 77.3 keV. The splitting has the sign of eQVzz, for the ground level's tabulated quadrupole moment Q of +547 mb (Stone, IAEA, INDC(NDS)-0833, 2021).", "At Au the isomer shift comes out as +0.24 mm/s.", "By Löwdin's projections in the DFT code, Au's d orbitals hold 9.71 electrons, and dxy + dx²−y² − (dxz + dyz)/2 − dz² is +0.19, with z along the axis of Vzz. These counts move charge from anions to cations, so they compare only between sites with like neighbours, and to about 0.03 electron. A positive imbalance makes Vzz more positive, but uneven p orbitals, which aren't counted, often outweigh it.", "The isomer shift is against a source in Pt, from the density at the nucleus by a straight line that is fitted to the measured shifts of 12 sites. It misses those by nearly a fifth of their range, so the shift isn't given as a value.", "The remaining notes are on the crystal's structure and ground state.", "The crystal's relaxation moved far from the starting structure.", "The crystal's relaxation began in space group P2_1/m with 6 atoms in the primitive cell, and ended within 0.03 Å of the higher symmetry of space group P4/nmm.", "Another structure of this formula, a measured one (COD 1510461) in space group Pn-3m, lies 97 meV per atom below the crystal.", "The ground state's bands, in r²SCAN+rVV10, touch or overlap only slightly, and that functional can close a real gap."]}, "run_times": {"this_property": ["r²SCAN+rVV10 single point with electric field gradients (6 atoms, 2,800 k-points): 1.7 min on 4 vCPUs (Intel Xeon).", "r²SCAN+rVV10 single point with electric field gradients on a coarser k-mesh as a check (6 atoms, 1,344 k-points): 33 s on 4 vCPUs (Intel Xeon).", "r²SCAN+rVV10 single point (6 atoms, 648 k-points): 9 s on 16 vCPUs (AMD EPYC).", "Together these used 11 vCPU-minutes."]}}